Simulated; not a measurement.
{"formula": "CsH2I3", "space_group": "P-1", "property": "relaxed structure and formation energy", "method": {"name": "r²SCAN+rVV10", "program": "our DFT code"}, "notes": ["The values with spin–orbit coupling rest on a further run, with no atom moved. All the others leave it out. In our tests on six compounds, our DFT code and VASP differed by 0.01 eV per atom on average in the coupling's effect on the formation energy.", "The hull is built from a list of measured and predicted phases of these elements, in the same method. Most of those were relaxed by a learned potential and then loosely by DFT, which in a few left the potential's cell as it was.", "The formation energy leaves out zero-point energy, which matters with so much hydrogen.", "A label such as H1 counts that element's sites, in the structure's order.", "The formation energy is relative to bcc Cs, H₂ molecules and solid I₂.", "The gap of a halide in r²SCAN+rVV10 is typically 25 to 35% too narrow, by our tests.", "With spin–orbit coupling a gap in r²SCAN+rVV10 is usually too narrow, so it needn't be nearer the real one than the gap without."], "caution": "Some of these results are doubtful; see the notes after them.", "values": {"formation_energy_eV_per_atom": -0.591, "energy_above_hull_meV_per_atom": 47, "cohesive_energy_eV_per_atom": 2.23, "band_gap_eV": 3.82, "gap_is_direct": false, "least_direct_gap_eV": 4.0, "density_g_per_cm3": 4.12, "volume_Å3_per_atom": 34.64, "magnetic_order": "none", "formation_energy_with_spin_orbit_eV_per_atom": -0.579, "band_gap_with_spin_orbit_eV": 3.62, "least_direct_gap_with_spin_orbit_eV": 3.8, "dimensions_of_bonding": 3, "is_polar": false, "nearest_neighbours_Å": {"H–I": 1.65, "Cs–I": 3.88}, "neighbours": {"Cs": "10 I at 3.88 to 4.49 Å [1 more I at 5.33 Å]", "H1": "1 I at 1.65 Å, facing 1 I at 2.57 Å (I–H···I 171°)", "H2": "2 I at 1.84 and 2.00 Å (175° apart)", "I1": "1 H at 1.84 Å and 4 Cs at 3.90 to 4.49 Å", "I2": "1 H at 1.65 Å and 2 Cs at 3.92 and 4.07 Å (Cs–I–Cs 97°)", "I3": "1 H at 2.00 Å and 4 Cs at 3.88 to 4.44 Å"}, "lowest_mixture_of_other_formulas": [{"formula": "CsI3", "space_group": "Pnma", "share_of_atoms": 0.667, "formation_energy_eV_per_atom": -0.954, "structure_is_from": "the Materials Project"}, {"formula": "H2", "space_group": "I4/mmm", "share_of_atoms": 0.333, "formation_energy_eV_per_atom": -0.004, "structure_is_from": "the Materials Project"}], "energy_above_that_mixture_meV_per_atom": 47}, "structure": {"cell": {"a": 5.986, "b": 8.527, "c": 9.776, "alpha": 98.35, "beta": 122.16, "gamma": 90.59}, "sites": [["Cs", "2i", 0.0601, 0.1823, 0.3203], ["H", "2i", 0.4257, 0.2793, 0.9937], ["H", "2i", 0.2909, 0.7771, 0.2735], ["I", "2i", 0.186, 0.6742, 0.386], ["I", "2i", 0.376, 0.3957, 0.1236], ["I", "2i", 0.5765, 0.0968, 0.8308]], "relaxed_in": "r²SCAN+rVV10", "before_relaxation": {"source": "a calculated one from the Alexandria database", "space_group": "P-1", "cell": {"a": 5.996, "b": 9.605, "c": 10.192, "alpha": 99.98, "beta": 97.19, "gamma": 103.51}, "sites": [["Cs", "2i", 0.2195, 0.1962, 0.3673], ["H", "2i", 0.2811, 0.2228, 0.9123], ["H", "2i", 0.3708, 0.76, 0.3353], ["I", "2i", 0.1725, 0.6176, 0.3933], ["I", "2i", 0.1797, 0.3286, 0.0255], ["I", "2i", 0.4023, 0.0744, 0.7195]]}}, "notes_on_the_results": {"notes": ["DFT reaches this structure both by itself and after a learned potential has taken the relaxation's first steps. No distortion of lower symmetry was looked for, except any that an order of spins or orbitals brings, so the crystal may be unstable against one.", "The crystal's relaxation moved far from the starting structure.", "The crystal's strongest bonds, judged by their lengths, formed layers before its relaxation, and now form a three-dimensional network. A bond that joins them, Cs–I, has shortened from 7.45 to 4.00 Å.", "Another structure of this formula, one from Alexandria in space group P-1 too, is level with the crystal, and has nearly the same volume.", "No moments survive from a start with parallel spins.", "The band gap is indirect, from Γ to a point near k = (0.4, −0.35, 0.07). The least direct gap lies at Γ. Here k is in the reciprocal axes of the conventional cell."], "on_the_method": {"known_error": "On compounds with a large volume per atom in our tests, it missed measured formation enthalpies by 0.06 eV per atom and volumes by 1.7% on average. Its competing phases and elements may have used any of our builds. Put on one zero, their energies agreed within 0.13 meV per atom in nine of ten, but about one magnetic run in fifty ended in another state."}}, "run_times": {"relaxation_and_ground_state": ["The learned potential PET-MAD, first guess at the structure, which DFT may not use (12 atoms): 14 s on 4 vCPUs (Intel Xeon).", "Our DFT code, r²SCAN+rVV10 single point, 3 runs (12 atoms): from 8 s (16 k-points, spin-polarised) to 21 s (24 k-points, spin-polarised) on 16 vCPUs (Intel Xeon), summing to 39 s.", "Our DFT code, r²SCAN+rVV10 single point (12 atoms, 18 k-points): 11 s on 4 vCPUs (Intel Xeon).", "Our DFT code, r²SCAN+rVV10 relaxation, 4 runs (12 atoms): from 8 s (24 k-points, 2 steps) to 50 s (24 k-points, 19 steps) on 16 vCPUs (Intel Xeon), summing to 95 s.", "Our DFT code, r²SCAN+rVV10 single point with band energies, 4 runs (12 atoms, 24 k-points): from 5 s (bands at 117 k-points) to 19 s (bands at 61 k-points) on 16 vCPUs, summing to 46 s.", "Our DFT code, r²SCAN+rVV10+SOC single point with band energies, 2 runs (12 atoms, 18 k-points): 7 s (bands at 15 k-points) and 22 s (with a search for the band edges over many further k-points) on 16 vCPUs.", "Together these used 57 vCPU-minutes."]}}